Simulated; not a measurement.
{"formula": "SrPt2Ga4", "space_group": "Pnma", "property": "Bader charges", "method": {"name": "r²SCAN, with Bader's analysis of the density", "program": "our DFT code", "known_error": "In our tests on over 100 crystals, our DFT code's and VASP's mean charges of an element differed by 0.01 e in the median, and by about 0.3 e at most, in perchlorates, where our DFT code's match a calculation with all the electrons."}, "notes": ["Sites are numbered by element in the order of the structure's list, and are given only where an element's atoms differ by 0.05 e or more.", "A Bader charge is not an oxidation state: in a salt it's usually smaller, and in an alloy it also counts how the atoms share the space.", "Our own script averages the atoms' charges, and gives any maximum of the density on a bond between two like atoms of a non-metal or metalloid to those atoms.", "Electrons between the atoms, as in an electride, count as an atom's unless the density has a maximum there.", "The values leave out spin–orbit coupling."], "structure": {"cell": {"a": 17.333, "b": 4.404, "c": 6.707}, "sites": [["Sr", "4c", 0.1391, 0.25, 0.0112], ["Pt", "4c", 0.2148, 0.25, 0.522], ["Pt", "4c", 0.465, 0.25, 0.7563], ["Ga", "4c", 0.0697, 0.25, 0.4795], ["Ga", "4c", 0.3099, 0.25, 0.2196], ["Ga", "4c", 0.3145, 0.25, 0.8206], ["Ga", "4c", 0.4633, 0.25, 0.3326]], "relaxed_in": "r²SCAN", "starting_structure": "a calculated one from the Alexandria database"}, "values": {"mean_charges_e": {"Sr": 1.33, "Pt": -1.4, "Ga": 0.37}, "charges_of_unlike_sites_e": {"Pt1": -1.43, "Pt2": -1.37, "Ga1": 0.59, "Ga2": 0.25, "Ga3": 0.4, "Ga4": 0.23}, "mean_basin_volumes_Å3": {"Sr": 16.7, "Pt": 24.5, "Ga": 15.6}}, "ground_state": {"method": "r²SCAN", "program": "our DFT code", "energy_above_hull_meV_per_atom": 50, "magnetic_order": "none"}, "run_times": {"this_property": ["Our DFT code, r²SCAN single point with Bader charges (28 atoms, 160 k-points): 85 s on 16 vCPUs (Intel Xeon)."]}}